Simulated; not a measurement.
{"formula": "CdP2", "space_group": "P4_32_12", "property": "Seebeck coefficient against doping and temperature", "of": {"carriers": "holes"}, "method": {"name": "Boltzmann equation at a constant relaxation time, on HSE06's bands with spin–orbit coupling, as our own script fitted them to its levels and r²SCAN's", "program": "The DFT code and BoltzTraP2 26.3.1", "known_error": "In our only tests with gaps over 1 eV in r²SCAN, on three oxides and TiCoSb, whose gaps reach 2.2 eV, it fell short of all 14 measured coefficients, typically by a third. Our checks add no k-points between the lines that a note describes, so a value can occasionally be off by several times what they show, above all where many bands cross near an edge, as in a supercell."}, "notes": ["Each mass is that of one parabolic band with as many holes and the same conductivity or Seebeck coefficient.", "The values without an axis are for grains of all orientations side by side.", "While one sign of carrier conducts, the coefficient depends on how the relaxation time changes with energy, and not on its length. The second set of values has scattering in proportion to the density of states, which in doped crystals missed measurements by more, nearly always falling short, and sometimes had the wrong sign.", "The highest power factor is sought among the dopings of 10¹⁷ to 10²¹ per cm³ that give the coefficient the carriers' own sign, and leave the Fermi level within 0.5 eV of the gap.", "Doping only moves the Fermi level in the static crystal's bands, which is crude at 10²¹ per cm³. Phonon drag and polarons are left out, and whether the crystal can be so doped or so heated isn't calculated.", "The remaining notes are on the crystal's structure and ground state.", "The gap in r²SCAN is typically 20 to 30% too narrow, by our tests."], "values": {"net_doping_per_cm3": [1e+18, 1e+19, 1e+20, 1e+21], "seebeck_coefficient_microvolt_per_K": {"300 K": [599, 403, 219, 75], "600 K": [700, 502, 306, 127], "900 K": [745, 547, 349, 158]}, "seebeck_coefficient_with_scattering_by_density_of_states_microvolt_per_K": {"300 K": [502, 307, 140, 15], "600 K": [620, 422, 230, 68], "900 K": [683, 485, 289, 110]}, "seebeck_coefficient_by_axis_microvolt_per_K": {"a": {"300 K": [601, 405, 222, 79], "600 K": [702, 504, 309, 128], "900 K": [746, 548, 350, 158]}, "c": {"300 K": [597, 400, 216, 70], "600 K": [696, 498, 303, 125], "900 K": [743, 545, 348, 157]}}, "conductivity_over_relaxation_time_1e18_per_ohm_m_s": {"300 K": [0.032, 0.32, 3.1, 24], "600 K": [0.024, 0.24, 2.4, 19], "900 K": [0.019, 0.19, 1.8, 16]}, "conductivity_over_relaxation_time_by_axis_1e18_per_ohm_m_s": {"a": {"300 K": [0.024, 0.24, 2.4, 20], "600 K": [0.019, 0.19, 1.9, 16], "900 K": [0.015, 0.15, 1.5, 13]}, "c": {"300 K": [0.046, 0.46, 4.4, 33], "600 K": [0.035, 0.35, 3.4, 27], "900 K": [0.026, 0.26, 2.6, 22]}}, "fermi_level_below_the_valence_band_top_eV": {"300 K": [-0.11, -0.04, 0.02, 0.14], "600 K": [-0.29, -0.17, -0.04, 0.11], "900 K": [-0.5, -0.32, -0.14, 0.07]}, "conductivity_mass_in_electron_masses": {"300 K": [0.89, 0.89, 0.92, 1.2], "600 K": [1.2, 1.2, 1.2, 1.4], "900 K": [1.5, 1.5, 1.5, 1.8]}, "seebeck_mass_in_electron_masses": {"300 K": [2.3, 2.3, 2.4, 2.6], "600 K": [2.5, 2.5, 2.5, 2.4], "900 K": [2.3, 2.3, 2.3, 2.2]}, "highest_power_factor_over_relaxation_time_1e10_W_per_m_K2_s": {"300 K": 18, "600 K": 34, "900 K": 40}, "doping_at_that_power_factor_per_cm3": {"300 K": 3e+20, "600 K": 5e+20, "900 K": 7e+20}, "seebeck_coefficient_at_that_power_factor_microvolt_per_K": {"300 K": 139, "600 K": 171, "900 K": 186}, "gap_of_these_bands_eV": 2.13}, "structure": {"cell": {"a": 5.317, "c": 19.838}, "sites": [["Cd", "8b", 0.1264, 0.3477, 0.2016], ["P", "8b", 0.0202, 0.0231, 0.626], ["P", "8b", 0.1925, 0.7147, 0.4348]], "relaxed_in": "r²SCAN", "starting_structure": "a calculated one from the Materials Project"}, "ground_state": {"method": "r²SCAN", "program": "dft", "energy_above_hull_meV_per_atom": 0, "magnetic_order": "none"}, "notes_on_the_results": {"notes": ["The bands are r²SCAN's, corrected by a fit to HSE06's own levels at 36 k-points. Near the edges the fit misses a point that is left out of it by about 4 meV, on average.", "The bands have a gap of 2.13 eV, against a gap of 1.65 eV in r²SCAN with spin–orbit coupling.", "The sums count the calculated bands' states within 1.2 eV of the band edges, with BoltzTraP2's limit on the Fermi function's argument (fd._FD_XMAX) set to 60. For the second set, our script finds the mean squared velocity at each energy in bins of 0.005 meV, on up to eight randomly shifted k-meshes.", "BoltzTraP2 interpolated the bands from 855 k-points that symmetry leaves distinct, and misses further points near the edges by about 2 meV. The crystal's lattice planes lie up to 19.8 Å apart, so each k-point near a band edge was put on a line of 16 across the zone, at right angles to those planes. As a check, the sums were repeated with lines of half as many, and with a Fourier series that is smoother from one line to the next, each time with other random shifts. That changes the given tables of Seebeck coefficients and conductivities by 5% or less, with a coefficient's size taken as at least 86 μV/K and at most 500."]}, "run_times": {"this_property": ["r²SCAN+SOC single point with band energies, 19 runs (24 atoms, 18 k-points): from 28 s (bands at 6 k-points) to 6.7 min (bands at 61 k-points) on 16 vCPUs, summing to 54 min.", "Gaussian-process model of a hybrid's correction to the bands, 3 runs: 1 to 3 s each on 4 vCPUs (AMD EPYC), summing to 6 s.", "HSE06+SOC single point with band energies, 5 runs (24 atoms, 16 k-points, bands at 6 k-points, light settings): 10 to 12 min each on 16 vCPUs (AMD EPYC), summing to 57 min.", "BoltzTraP2, band interpolation and Boltzmann transport, 3 runs (24 atoms, 48 bands): from 36 s (475 irreducible k-points) to 87 s (855 irreducible k-points) on 4 vCPUs (Intel Xeon), summing to 3.4 min.", "Together these used 30 vCPU-hours."]}}